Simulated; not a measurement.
{"formula": "(O2)Bi2F7", "space_group": "C2/m", "property": "altermagnetism and spin splitting", "method": {"name": "r²SCAN+rVV10", "program": "dft", "known_error": "Its classing of a given order agreed with a second analysis for all 137 antiferromagnets in our tests, so it is as sure as the calculated order and structure."}, "notes": ["These values belong to the calculated collinear order, which may well not be the real one, and another order would have others.", "The values leave out spin–orbit coupling.", "The remaining notes are on the crystal's structure and ground state.", "r²SCAN+rVV10 can give a metal moments that are too large, or that the real one lacks, and can choose the wrong order."], "caution": "The crystal's structure or ground state is in some doubt; see the notes after the results.", "structure": {"cell": {"a": 8.288, "b": 7.405, "c": 9.539, "beta": 126.69}, "sites": [["Bi", "4i", 0.279, 0, 0.5059], ["O", "4g", 0, 0.08, 0], ["F", "2c", 0, 0, 0.5], ["F", "4i", 0.3835, 0, 0.3378], ["F", "8j", 0.1274, 0.2428, 0.3311]], "relaxed_in": "r²SCAN+rVV10", "starting_structure": "a calculated one from the Alexandria database"}, "values": {"is_altermagnet": false, "largest_spin_moment_within_a_sphere_μB": 0.5}, "ground_state": {"method": "r²SCAN+rVV10", "program": "dft", "energy_above_hull_meV_per_atom": 144, "magnetic_order": "antiferromagnetic", "kind_of_order_is_decided_in_this_method": false}, "notes_on_the_results": {"notes": ["In the calculated order, spins are parallel out to 1.18 Å, and opposed in all of the O–O pairs at 4.85 Å and in all at 5.56 Å. The real crystal's pattern can be another.", "It isn't an altermagnet, since a translation takes one spin's atoms to the other's, which makes the two spins' bands the same at every k-point. None of the orders that were searched is one.", "The remaining notes are on the crystal's structure and ground state.", "The crystal's relaxation moved far from the starting structure.", "The magnetic order is undecided, since the lowest states are too close to rank with confidence.", "The crystal's O₂ or O₃ groups have unpaired electrons, which r²SCAN+rVV10 spreads into a band. The superoxides of K, Rb and Cs are really insulators (Kováčik et al., 2012, arXiv:1206.1423), and this crystal may well be one too."]}}